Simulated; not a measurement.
{"formula": "MnVF6", "space_group": "P-1", "property": "orbital make-up of the electronic states", "method": {"name": "r²SCAN+U (U = 1.7 eV on Mn and 1 eV on V), with Löwdin's projections of the states", "program": "our DFT code", "known_error": "In our tests on eleven compounds of Cr to Ni, VASP's U, which acts on other orbitals than our DFT code's, gave the d states 1 to 9 points more of the valence edge, in one made the lowest empty state another band's, and moved the d states' centre up by up to 0.4 eV and the anion's p down by up to 0.6 in the five where those were compared, while another choice of orbitals often changes a share by 10 to 60% of itself."}, "notes": ["Our DFT code projects the states on free atoms' orbitals, made orthogonal by Löwdin's method, and our own script averages over energy, so counts and shares are approximate.", "A shell's centre is the mean energy of the middle 80% of its filled states, over all its element's atoms, and its marks are the means around their 10% and 90% points. Its count includes its share of the bonds, so a formally empty shell has one too.", "What a shell has below the lowest energy that is counted, as in the 2s bands of N, O and F, is left out, so its count can be short.", "Energies are from the valence-band top, and states are counted down to −12 eV. A shell may have gaps between its marks, so its centre is a mean and needn't be a level. Weight in a distant band can pull a mark far out, and the centre too.", "The U lowers the filled states of the shell that it acts on and raises the empty ones, so these figures depend on its size.", "The shares of the highest filled and the lowest empty state are means over any states that are degenerate with them. Those within 0.3 eV can differ, since a flatter band nearby can outweigh that state.", "The rest of the states lies in shells that aren't named, such as most elements' outer s, or in no orbital, as between the atoms. Most metals' empty p shells aren't projected on, so their neighbours' counts and shares take in part of that weight.", "The remaining notes are on the crystal's structure and ground state.", "The crystal's structure is within 0.1 Å of space group R-3.", "In our tests on five chlorides and bromides, the gap in r²SCAN with a U was up to 1.5 eV too narrow. We have tested no fluoride, whose gap may be several eV too narrow.", "r²SCAN+U can choose the wrong magnetic order, or give one to a crystal that really has none."], "caution": "The crystal's structure or ground state is in some doubt; see the notes after the results.", "values": {"filled_shells": {"Mn 3d": {"electrons_per_atom": 5.1, "centre_eV": -1.77, "lower_mark_eV": -5.2, "upper_mark_eV": -0.3}, "V 3d": {"electrons_per_atom": 2.7, "centre_eV": -4.19, "lower_mark_eV": -6.5, "upper_mark_eV": -0.2}, "F 2p": {"electrons_per_atom": 5.6, "centre_eV": -4.43, "lower_mark_eV": -6.2, "upper_mark_eV": -3.1}}, "shares_within_0.3_eV_of_the_valence_band_top_percent": {"Mn 3d": 41, "V 3d": 30, "F 2p": 26, "the rest": 2}, "shares_within_0.3_eV_of_the_conduction_band_bottom_percent": {"V 3d": 77, "F 2p": 19, "Mn 3d": 2, "the rest": 2}, "shares_of_the_highest_filled_state_percent": {"Mn 3d": 40, "V 3d": 29, "F 2p": 28, "the rest": 3}, "shares_of_the_lowest_empty_state_percent": {"V 3d": 80, "F 2p": 18, "the rest": 3}}, "structure": {"cell": {"a": 5.118, "b": 5.134, "c": 5.472, "alpha": 62.54, "beta": 62.11, "gamma": 60.4}, "sites": [["Mn", "1a", 0, 0, 0], ["V", "1h", 0.5, 0.5, 0.5], ["F", "2i", 0.1451, 0.733, 0.7368], ["F", "2i", 0.2704, 0.6183, 0.2642], ["F", "2i", 0.3885, 0.1507, 0.7319]], "relaxed_in": "r²SCAN+U (U = 1.7 eV on Mn and 1 eV on V)", "starting_structure": "a calculated one from the Alexandria database"}, "ground_state": {"method": "r²SCAN+U", "program": "our DFT code", "energy_above_hull_meV_per_atom": 0, "magnetic_order": "antiferromagnetic"}, "notes_on_the_results": {"notes": ["The remaining notes are on the crystal's structure and ground state.", "The electrons with a U may settle in several states, and this is the lowest that a search found in this cell."]}, "run_times": {"this_property": ["Our DFT code, r²SCAN+U single point with density of states (16 atoms, 100 k-points, 880-point k-mesh for the density of states, spin-polarised): 78 s on 16 vCPUs (AMD EPYC)."]}}